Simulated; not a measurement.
{"material": "Fd-3m LaNi₂(111) on P4/mmm CoPt(101)", "family": "joints between two conductors", "design": {"substrate": "CoPt", "film": "LaNi2", "fit": 1}, "method": "One abrupt interface between two stoichiometric slabs in vacuum, at 0 K, with the film strained to the substrate. Indices are on the axes of each space group's standard setting. Each crystal was relaxed beforehand in r²SCAN+rVV10 in VASP. The learned potential PET-MAD ranked its faces and endings, and with D3 chose the arrangement, and but for magnetic metals and some other magnets set the film's thinning and inner displacements and each slab's far face, which DFT holds as they are. r²SCAN+rVV10 in our DFT code (PAW, 480 eV, dipole correction) relaxed up to 6 Å on each side of the interface, and the same atoms of each slab alone, for up to three pairs of endings. The values are those of the pair with the highest work of separation less the cost of its two cuts, which is the potential's less what the bare slabs gain in DFT.", "check_against_measurements": {"summary": "The works were compared with published values for 30 pairs. The 6 pairs of solid elements, whose values rest on estimated surface energies, were 0.27 J/m² off (root mean square), but the 24 of a metal on a carbide, nitride or boride, mostly measured as liquid drops and then raised by 28% (the median by which the solid metals' calculated surface energies exceed their liquids' measured surface tensions), were 1.3 J/m² too high on average, and their differences hardly beat predicting none (1.15 against 1.26 J/m²). The work functions of 41 faces, nearly all of elements, were 0.31 eV off, and 0.11 eV too low on average. Works between other compounds, and the distance, are unchecked. About a fifth of the library was added after this comparison: most of its magnets, ordered alloys and semimetals, every crystal of over 24 atoms, and those with Pr, Nd or a noble gas.", "properties": {"work of separation": {"bar": "missed, with an error in a change of 1.18 J/m², against a bar of 0.45 and 1.44 for predicting no change", "least_change_taken_as_resolved": "1.45 J/m²"}, "contact potential": {"bar": "missed, with an error in a change of 0.41 eV, against a bar of 0.30 and 0.82 for predicting no change", "least_change_taken_as_resolved": "0.45 eV"}}}, "warnings": ["Nothing tests how far the two crystals would react in time, or whether this interface could be grown. Other faces, endings or oxygen contents can give very different values."], "substrate": {"formula": "CoPt", "space_group": "P4/mmm", "lattice_lengths_A": [2.672, 2.672, 3.711], "face": "(101)", "cells_in_the_ending": 1, "outer_planes_before_relaxing": "CoPt, CoPt at 2.2 Å", "on_the_relaxed_bare_face": "each element's outermost atom lies at a depth of 0.0 Å for Pt and 0.1 Å for Co", "bare_work_function_eV": 5.12}, "film": {"formula": "LaNi2", "space_group": "Fd-3m", "lattice_lengths_A": [7.277, 7.277, 7.277], "face": "(111)", "cells_in_the_ending": 1, "outer_planes_before_relaxing": "Ni, La at 0.5 Å, Ni₃ at 2.1 Å", "on_the_relaxed_bare_face": "each element's outermost atom lies at a depth of 0.0 Å for La and 0.2 Å for Ni", "note": "The lattice lengths are the unstrained crystal's, and the bare levels the strained film's.", "bare_work_function_eV": 3.29}, "fit": "1 cell of LaNi₂(111) on 2 of CoPt(101), with [10-1] along [1-1-1], in 24.4 Å² and 42 atoms; the film is strained by +3.9% and +2.6% in the plane and −3.5% along its normal", "values": {"work_of_separation_J_per_m2": 3.23, "shortest_distance_across_A": 2.52, "contact_potential_eV": -1.83}, "standard_errors": {}, "definitions": {"work_of_separation_J_per_m2": "The energy to part the interface into two relaxed slabs, with the film still strained.", "shortest_distance_across_A": "The shortest distance between an atom of the substrate and one of the film.", "contact_potential_eV": "The film's work function less the substrate's, on the bare faces that join."}, "search": ["the learned potential PET-MAD, with D3's dispersion, relaxed 32 placings of 2 pairs of endings, and has a work of separation of 3.77 J/m² for this one", "CoPt ends, before relaxing and in one cell of its face, in CoPt, CoPt at 2.2 Å", "LaNi₂ ends, before relaxing and in one cell of its face, in Ni, La at 0.5 Å, Ni₃ at 2.1 Å", "CoPt's (101) is (111) on the fcc-like axes that are often used for it", "the potential has no spin, and was given Ni in place of Co", "in the search, ferromagnetic CoPt kept its bulk's structure throughout"], "other_endings": ["in the same DFT with LaNi₂ ending in La, Ni₃ at 1.6 Å, which ranks 0.97 J/m² behind: contact potential −2.72 eV and work of separation 2.24 J/m², with a bare work function of 2.39 eV for LaNi₂ and La–Co nearest across (its joined cell's furthest atom, of La, moved 0.22 Å)"], "bonding": "shortest distance across 2.52 Å (La–Co, the film's atom first); contacts within 1.17 times their covalent radii and 0.7 Å of both atoms' shortest: La–Co 4.1 per nm² at 2.52 Å, Ni–Pt 8.2 per nm² at 2.55–2.57 Å, Ni–Co 4.1 per nm² at 2.57 Å", "structure": {"cell_A": [[2.672, 4.573, 0.0], [-2.672, 4.573, 0.0], [0.0, 0.0, 38.4]], "symbols": "Co Pt Co Pt Co Pt Co Pt Co Pt Co Pt Co Pt Co Pt Co Pt Co Pt Co Pt Co Pt La Ni Ni Ni La Ni La Ni Ni Ni La Ni La Ni Ni Ni La Ni", "substrate_atoms": 24, "positions_from_the_learned_potential_A": [[-0.0, 1.34, 7.07], [1.34, 3.63, 7.07], [-0.0, 2.9, 9.24], [-1.34, 5.19, 9.24], [-0.0, 4.46, 11.41], [-1.34, 6.75, 11.41], [-0.0, 1.45, 13.58], [1.34, 3.74, 13.58], [-0.0, 3.01, 15.75], [-1.34, 5.3, 15.75], [0.0, 0.0, 17.91], [1.34, 2.29, 17.91], [-0.0, 5.91, 7.07], [-1.34, 3.63, 7.07], [-0.0, 7.47, 9.24], [1.34, 5.19, 9.24], [0.0, 9.04, 11.41], [1.34, 6.75, 11.41], [-0.0, 6.02, 13.58], [-1.34, 3.74, 13.58], [-0.0, 7.58, 15.75], [1.34, 5.3, 15.75], [0.0, 4.57, 17.91], [1.34, 6.86, 17.91], [-0.01, 6.16, 31.33], [-0.0, 1.56, 29.88], [1.37, 3.9, 29.88], [-1.38, 3.9, 29.88], [-0.0, 6.17, 28.26], [-0.01, 0.07, 27.87], [-0.01, 3.11, 27.43], [-0.0, 7.68, 25.86], [-1.34, 5.39, 25.86], [1.32, 5.39, 25.86], [-0.0, 3.1, 24.27], [-0.01, 6.14, 23.88], [-0.0, 0.03, 23.35], [-0.0, 4.65, 21.86], [1.3, 6.88, 21.87], [-1.31, 6.88, 21.87], [-0.0, 0.03, 20.16], [-0.0, 3.08, 20.0]], "relaxed_positions_A": [[0.0, 1.34, 7.07], [1.34, 3.63, 7.07], [0.0, 2.9, 9.24], [-1.34, 5.19, 9.24], [0.0, 4.46, 11.41], [-1.34, 6.75, 11.41], [-0.01, 1.43, 13.56], [1.34, 3.71, 13.59], [-0.03, 3.03, 15.83], [-1.33, 5.36, 15.69], [0.04, -0.09, 17.61], [1.34, 2.27, 18.05], [0.0, 5.91, 7.07], [-1.34, 3.63, 7.07], [0.0, 7.47, 9.24], [1.34, 5.19, 9.24], [0.0, 9.04, 11.41], [1.34, 6.75, 11.41], [0.01, 5.99, 13.52], [-1.33, 3.72, 13.58], [-0.01, 7.57, 15.75], [1.31, 5.34, 15.72], [0.03, 4.53, 17.92], [1.34, 6.84, 18.06], [-0.01, 6.15, 31.34], [-0.0, 1.56, 29.9], [1.36, 3.9, 29.9], [-1.38, 3.9, 29.89], [-0.0, 6.17, 28.28], [-0.01, 0.07, 27.89], [-0.01, 3.11, 27.45], [-0.0, 7.68, 25.88], [-1.35, 5.39, 25.88], [1.32, 5.39, 25.88], [-0.01, 3.11, 24.27], [-0.01, 6.15, 23.89], [-0.01, 0.04, 23.35], [-0.01, 4.7, 21.88], [1.27, 6.88, 21.88], [-1.29, 6.88, 21.87], [-0.02, 0.03, 20.13], [-0.01, 3.12, 20.06]], "largest_force_eV_per_A": 0.047}, "run_times": ["structure search with the learned potential PET-MAD and D3 (42 atoms): 94 s on 16 vCPUs (AMD EPYC).", "r²SCAN+rVV10 relaxation of a slab in our DFT code, 5 runs (18 to 42 atoms): 65 to 1,321 s each on 16 vCPUs (AMD EPYC, Intel Xeon).", "r²SCAN+rVV10 single point of a slab in our DFT code, 5 runs (18 to 42 atoms): 48 to 1,005 s each on 16 vCPUs (AMD EPYC)."]}